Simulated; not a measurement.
{"formula": "InGaSn5", "space_group": "P4/mmm", "property": "electric field gradients and quadrupole couplings", "method": {"name": "r²SCAN", "program": "dft", "known_error": "In our tests on 74 crystals, 83 quadrupole couplings of various elements lay typically 10% from the measured ones, and within 25% four times in five, though small ones can be far off."}, "notes": ["Spin–orbit coupling is left out, which can move the gradients at and beside In and Sn. In our tests it moved some heavy elements' by next to nothing, and Bi's in Bi₂Se₃ by over half.", "The remaining notes are on the crystal's structure and ground state.", "r²SCAN puts grey tin, the reference for Sn, about 0.1 eV per atom too far below white tin, the metal (against the real difference in Mehl et al., arXiv:2010.07168). So a metal's formation energy can be about 0.1 eV too high for each Sn atom, as our fit to measured intermetallics also finds, with a wide scatter. That changes its energy above the hull only where elemental Sn is a competing phase."], "caution": "Some of these results are doubtful; see the notes after them.", "values": {"sites": null}, "structure": {"cell": {"a": 4.715, "c": 8.438}, "sites": [["In", "1a", 0, 0, 0], ["Ga", "1b", 0, 0, 0.5], ["Sn", "1c", 0.5, 0.5, 0], ["Sn", "4i", 0, 0.5, 0.2874]], "relaxed_in": "r²SCAN", "starting_structure": "a calculated one from the Alexandria database"}, "ground_state": {"method": "r²SCAN", "program": "dft", "energy_above_hull_meV_per_atom": 192, "magnetic_order": "none"}, "notes_on_the_results": {"notes": ["The gradients are for atoms at rest. Vzz is the tensor's principal value of largest size, in 10²¹ V/m², and η its asymmetry. C_Q is the size of eQVzz/h, for ⁶⁹Ga, which has spin 3/2 and Q = +171 mb (Stone, IAEA, INDC(NDS)-0833, 2021). A site's number counts its element's sites in the structure's order. None is given as a value, since a gradient at Ga didn't settle.", "The gradient at Ga didn't settle, since its Vzz of about −0.02 changes by 0.15 on a coarser mesh of k-points.", "Vzz at other sites: In −0.50, Sn1 +4.21, Sn2 −1.19 (with η = 0.95, so of unsure sign).", "At another element's site that isn't called unsure, a coarser mesh of k-points may change the gradient by up to a quarter, or by 0.04 × 10²¹ V/m² where it is small."]}, "run_times": {"this_property": ["r²SCAN single point with electric field gradients (7 atoms, 2,016 k-points): 9 s on 16 vCPUs (AMD EPYC).", "r²SCAN single point with electric field gradients (7 atoms, 980 k-points): 14 s on 4 vCPUs (AMD EPYC).", "Together these used 3.3 vCPU-minutes."]}}